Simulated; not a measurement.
{"series": "the step X• + H₂O → X–OH + H (X is the site's own atom), at the dangling bonds in a stack of Al₂O₃ on Ga-terminated GaAs(001)", "what_changes": "the site", "about": "These values are gathered from the members' own records, and the series may have further members that aren't given here. A pair of members is compared in the methods that have both. The methods disagree on it if two put it in opposite orders, each by more than any stated margin, and it's otherwise too close to tell if one is within that margin. Signs are counted likewise. A percentage is null where the mean size is within the margin. Agreement between methods doesn't show that they're right.", "quantities": [{"quantity": "the reverse barrier, in eV", "methods_and_checks": ["Plane-wave PAW DFT, with waves that fade out about a cutoff of 510 eV and end at 561, the one k-point (¼, ¼, ¼) and 0.01 eV of Gaussian smearing. A learned potential proposed each route, and r²SCAN and HSE06 each relaxed its ends and its elastic band, unless a member's note says otherwise. The other hybrids are single points on HSE06's path, and the other functionals on r²SCAN's. Each member has its own lowest route, so the partner atoms can differ, as well as what the series changes. A route has a start and an end. Each is this route's own local minimum, with the reactants or the products side by side, and their lowest form can lie well under it. A site alone was relaxed once from the clean stack's structure, with no search for lower forms. Against 10 measured activation energies of H₂'s reaction with dangling bonds and of the H's loss, with zero-point terms, HSE06 was 0.35 eV off on average (16% of their size). That missed our marks, but beat predicting no change between like cases. The others' mean misses were: HISS 0.36 eV (17%), r²SCAN 0.39 eV (18%). At the Si and Ge of a channel, its barriers counted from H₂ in the gas were on average 0.33 eV too low (21%), and its energies to free an H atom 0.48 eV too high (18%). Some of the measured barriers count from H₂ dissolved in the oxide, which could move that first error by 0.1 eV (6%) either way. Those are all in Si, SiGe, SiC or SiO₂, and no other material's, passivant's or step's energy was checked."], "members": [{"member": "a dangling bond on Ga, backed by two As and one O, at H115, 0.8 Å into the GaAs from interface 1, the upper cation-terminated (001) face of GaAs under Al₂O₃", "note": "In HSE06 and r²SCAN the H that is given off ends bonded to As92 and Ga103, and not as a free atom. In HSE06 and r²SCAN the program warned that an end may lie above its minimum, which would make the barrier from it too low. In HSE06 the path passes a well of at least 0.23 eV, so it is more than one step, and only one of its tops was climbed. In r²SCAN the path dips at least 0.14 eV under its start on that side of the top, so the barrier from that dip is higher. In r²SCAN another route's end, with the products placed otherwise, lies 0.73 eV under this one's, so the barrier from there is that much higher.", "HSE06": 0.37, "HISS": 0.39, "LC-ωPBE": 0.37, "r²SCAN": 0.35, "r²SCAN+rVV10": 0.34, "RPBE": 0.3}, {"member": "a dangling bond on Ga, backed by two As and one O, at H121, 0.5 Å into the GaAs from interface 2, the lower cation-terminated (001) face of GaAs under Al₂O₃", "note": "In HSE06 and r²SCAN the H that is given off ends bonded to Ga6, and not as a free atom. In r²SCAN another route's start, with the reactants placed otherwise, lies 0.06 eV under this one's, so the barrier from there is that much higher. In r²SCAN another route's end, with the products placed otherwise, lies 0.06 eV under this one's, so the barrier from there is that much higher.", "HSE06": 0.55, "HISS": 0.76, "LC-ωPBE": 0.88, "r²SCAN": 0.51, "r²SCAN+rVV10": 0.5, "RPBE": 0.3}], "agreement": {"margin": 0.05, "all methods": {"on_each_member's_sign": {"agree": 2, "disagree": 0}, "on_each_pair's_order": {"agree": 0, "disagree": 0, "too_close_to_tell": 1}}, "HISS against HSE06": {"on_each_member's_sign": {"agree": 2, "disagree": 0}, "on_each_pair's_order": {"agree": 1, "disagree": 0}, "mean_difference": 0.115, "mean_absolute_difference_as_percent_of_the_mean_size": 25.0, "mean_absolute_difference_in_changes_between_members_as_percent_of_their_mean_size": 105.6}, "LC-ωPBE against HSE06": {"on_each_member's_sign": {"agree": 2, "disagree": 0}, "on_each_pair's_order": {"agree": 1, "disagree": 0}, "mean_difference": 0.165, "mean_absolute_difference_as_percent_of_the_mean_size": 35.9, "mean_absolute_difference_in_changes_between_members_as_percent_of_their_mean_size": 183.3}, "r²SCAN against HSE06": {"on_each_member's_sign": {"agree": 2, "disagree": 0}, "on_each_pair's_order": {"agree": 1, "disagree": 0}, "mean_difference": -0.03, "mean_absolute_difference_as_percent_of_the_mean_size": 6.5, "mean_absolute_difference_in_changes_between_members_as_percent_of_their_mean_size": 11.1}, "r²SCAN+rVV10 against HSE06": {"on_each_member's_sign": {"agree": 2, "disagree": 0}, "on_each_pair's_order": {"agree": 1, "disagree": 0}, "mean_difference": -0.04, "mean_absolute_difference_as_percent_of_the_mean_size": 8.7, "mean_absolute_difference_in_changes_between_members_as_percent_of_their_mean_size": 11.1}, "RPBE against HSE06": {"on_each_member's_sign": {"agree": 2, "disagree": 0}, "on_each_pair's_order": {"agree": 0, "disagree": 0, "too_close_to_tell": 1}, "mean_difference": -0.16, "mean_absolute_difference_as_percent_of_the_mean_size": 34.8, "mean_absolute_difference_in_changes_between_members_as_percent_of_their_mean_size": 100.0}}}, {"quantity": "the top's height over the separated reactants, with the site neutral, any molecule in the gas and any carrier at the band edge of GaAs, in eV", "methods_and_checks": ["Plane-wave PAW DFT, with waves that fade out about a cutoff of 510 eV and end at 561, the one k-point (¼, ¼, ¼) and 0.01 eV of Gaussian smearing. A learned potential proposed each route, and r²SCAN and HSE06 each relaxed its ends and its elastic band, unless a member's note says otherwise. The other hybrids are single points on HSE06's path, and the other functionals on r²SCAN's. Each member has its own lowest route, so the partner atoms can differ, as well as what the series changes. A route has a start and an end. Each is this route's own local minimum, with the reactants or the products side by side, and their lowest form can lie well under it. A site alone was relaxed once from the clean stack's structure, with no search for lower forms. Against 10 measured activation energies of H₂'s reaction with dangling bonds and of the H's loss, with zero-point terms, HSE06 was 0.35 eV off on average (16% of their size). That missed our marks, but beat predicting no change between like cases. The others' mean misses were: HISS 0.36 eV (17%), r²SCAN 0.39 eV (18%). At the Si and Ge of a channel, its barriers counted from H₂ in the gas were on average 0.33 eV too low (21%), and its energies to free an H atom 0.48 eV too high (18%). Some of the measured barriers count from H₂ dissolved in the oxide, which could move that first error by 0.1 eV (6%) either way. Those are all in Si, SiGe, SiC or SiO₂, and no other material's, passivant's or step's energy was checked."], "members": [{"member": "a dangling bond on Ga, backed by two As and one O, at H115, 0.8 Å into the GaAs from interface 1, the upper cation-terminated (001) face of GaAs under Al₂O₃", "note": "In HSE06 and r²SCAN the H that is given off ends bonded to As92 and Ga103, and not as a free atom. In HSE06 and r²SCAN the program warned that an end may lie above its minimum, which would make the barrier from it too low. In HSE06 the path passes a well of at least 0.23 eV, so it is more than one step, and only one of its tops was climbed. In r²SCAN the path dips at least 0.14 eV under its start on that side of the top, so the barrier from that dip is higher. In r²SCAN another route's end, with the products placed otherwise, lies 0.73 eV under this one's, so the barrier from there is that much higher.", "HSE06": 0.58, "HISS": 0.48, "LC-ωPBE": 0.44, "r²SCAN": 0.24, "r²SCAN+rVV10": 0.02, "RPBE": 1.16}, {"member": "a dangling bond on Ga, backed by two As and one O, at H121, 0.5 Å into the GaAs from interface 2, the lower cation-terminated (001) face of GaAs under Al₂O₃", "note": "In HSE06 and r²SCAN the H that is given off ends bonded to Ga6, and not as a free atom. In r²SCAN another route's start, with the reactants placed otherwise, lies 0.06 eV under this one's, so the barrier from there is that much higher. In r²SCAN another route's end, with the products placed otherwise, lies 0.06 eV under this one's, so the barrier from there is that much higher.", "HSE06": 0.75, "HISS": 0.69, "LC-ωPBE": 0.56, "r²SCAN": 0.39, "r²SCAN+rVV10": 0.18, "RPBE": 1.26}], "agreement": {"margin": 0.05, "all methods": {"on_each_member's_sign": {"agree": 1, "disagree": 0, "too_close_to_tell": 1}, "on_each_pair's_order": {"agree": 1, "disagree": 0}}, "HISS against HSE06": {"on_each_member's_sign": {"agree": 2, "disagree": 0}, "on_each_pair's_order": {"agree": 1, "disagree": 0}, "mean_difference": -0.08, "mean_absolute_difference_as_percent_of_the_mean_size": 12.0, "mean_absolute_difference_in_changes_between_members_as_percent_of_their_mean_size": 23.5}, "LC-ωPBE against HSE06": {"on_each_member's_sign": {"agree": 2, "disagree": 0}, "on_each_pair's_order": {"agree": 1, "disagree": 0}, "mean_difference": -0.165, "mean_absolute_difference_as_percent_of_the_mean_size": 24.8, "mean_absolute_difference_in_changes_between_members_as_percent_of_their_mean_size": 29.4}, "r²SCAN against HSE06": {"on_each_member's_sign": {"agree": 2, "disagree": 0}, "on_each_pair's_order": {"agree": 1, "disagree": 0}, "mean_difference": -0.35, "mean_absolute_difference_as_percent_of_the_mean_size": 52.6, "mean_absolute_difference_in_changes_between_members_as_percent_of_their_mean_size": 11.8}, "r²SCAN+rVV10 against HSE06": {"on_each_member's_sign": {"agree": 1, "disagree": 0, "too_close_to_tell": 1}, "on_each_pair's_order": {"agree": 1, "disagree": 0}, "mean_difference": -0.565, "mean_absolute_difference_as_percent_of_the_mean_size": 85.0, "mean_absolute_difference_in_changes_between_members_as_percent_of_their_mean_size": 5.9}, "RPBE against HSE06": {"on_each_member's_sign": {"agree": 2, "disagree": 0}, "on_each_pair's_order": {"agree": 1, "disagree": 0}, "mean_difference": 0.545, "mean_absolute_difference_as_percent_of_the_mean_size": 82.0, "mean_absolute_difference_in_changes_between_members_as_percent_of_their_mean_size": 41.2}}}]}